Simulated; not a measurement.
{"formula": "Dy(SeO3)Cl", "space_group": "Pnma", "property": "orbital make-up of the electronic states", "method": {"name": "r²SCAN, with Löwdin's projections of the states", "program": "our DFT code", "known_error": "In our tests on 61 crystals, our DFT code and VASP agreed within 0.05 eV on a centre and 1 point on a share nine times in ten, but another choice of orbitals often changes a share by 10 to 60% of itself, and typically moves a centre by 0.1 eV, or by 0.3 for an early metal's d and 0.7 for a metal's p."}, "notes": ["Our DFT code projects the states on free atoms' orbitals, made orthogonal by Löwdin's method, and our own script averages over energy, so counts and shares are approximate.", "A shell's centre is the mean energy of the middle 80% of its filled states, over all its element's atoms, and its marks are the means around their 10% and 90% points. Its count includes its share of the bonds, so a formally empty shell has one too.", "What a shell has below the lowest energy that is counted, as in the 2s bands of N, O and F, is left out, so its count can be short.", "Energies are from the valence-band top, and states are counted down to −12 eV. A shell may have gaps between its marks, so its centre is a mean and needn't be a level. Weight in a distant band can pull a mark far out, and the centre too.", "The shares of the highest filled and the lowest empty state are means over any states that are degenerate with them. Those within 0.3 eV can differ, since a flatter band nearby can outweigh that state.", "The rest of the states lies in shells that aren't named, such as most elements' outer s, or in no orbital, as between the atoms. Most metals' empty p shells aren't projected on, so their neighbours' counts and shares take in part of that weight.", "The d shell of Dy is wide enough to take in part of the neighbours' states, so its weight in the filled states can be too high.", "These states are calculated without spin–orbit coupling, which would split Se 4p.", "The remaining notes are on the crystal's structure and ground state.", "Dy is calculated as trivalent, with its 4f electrons held in the core, so their moment and levels are left out. Its PAW file is pslibrary's, regenerated with an added f projector that was set by agreement with VASP.", "The gap in r²SCAN is usually too narrow, but the 4f levels that are left out, above all Pr's and Tb's, can really lie inside a wide gap, and make the real one narrower still."], "values": {"filled_shells": {"Dy 5d": {"electrons_per_atom": 1.2, "centre_eV": -2.67, "lower_mark_eV": -5.8, "upper_mark_eV": -0.9}, "Se 4p": {"electrons_per_atom": 2.1, "centre_eV": -4.55, "lower_mark_eV": -5.7, "upper_mark_eV": -0.9}, "Cl 3p": {"electrons_per_atom": 5.5, "centre_eV": -1.14, "lower_mark_eV": -2.3, "upper_mark_eV": -0.4}, "O 2p": {"electrons_per_atom": 4.9, "centre_eV": -2.39, "lower_mark_eV": -5.6, "upper_mark_eV": -0.5}}, "shares_within_0.3_eV_of_the_valence_band_top_percent": {"O 2p": 54, "Cl 3p": 25, "Se 4p": 9, "Dy 5d": 2, "the rest": 10}, "shares_within_0.3_eV_of_the_conduction_band_bottom_percent": {"Se 4p": 53, "O 2p": 18, "Dy 5d": 13, "Cl 3p": 1, "the rest": 16}, "shares_of_the_highest_filled_state_percent": {"O 2p": 60, "Cl 3p": 19, "Se 4p": 10, "Dy 5d": 2, "the rest": 9}, "shares_of_the_lowest_empty_state_percent": {"Se 4p": 55, "O 2p": 18, "Dy 5d": 10, "the rest": 17}}, "structure": {"cell": {"a": 7.286, "b": 6.938, "c": 8.79}, "sites": [["Dy", "4c", 0.1035, 0.25, 0.0385], ["Se", "4c", 0.2113, 0.25, 0.6323], ["Cl", "4c", 0.436, 0.25, 0.1846], ["O", "4c", 0.2504, 0.25, 0.8198], ["O", "8d", 0.1407, 0.573, 0.0691]], "relaxed_in": "r²SCAN", "starting_structure": "a calculated one from the Materials Project"}, "ground_state": {"method": "r²SCAN", "program": "our DFT code", "energy_above_hull_meV_per_atom": 0, "magnetic_order_without_4f_moments": "none"}, "run_times": {"this_property": ["Our DFT code, r²SCAN single point with density of states (24 atoms, 48 k-points, 448-point k-mesh for the density of states): 42 s on 16 vCPUs (AMD EPYC)."]}}